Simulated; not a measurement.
{"formula": "BaMoO4", "space_group": "P2_1/m", "property": "doping limits", "method": {"name": "r²SCAN supercells of the charged native defects, at one k-point, corrected for their size, and set against HSE06's band edges", "program": "VASP 6.6.1, with our DFT code for the band edges and the permittivity, and pydefect 0.10.1 for the correction", "known_error": "Where two crystals' limits differed by 0.75 eV or more, the one with the lower value had reached the higher measured carrier density in 26 of 26 p-type pairs, mostly against three oxides, and 36 of 47 n-type ones, and in wide gaps the limits can be too hopeful by 0.7 eV or more."}, "notes": ["The limits are from vacancies of Ba, Mo and O; the vacancy of a whole MoO₄ ion; interstitial Ba, Mo and O; the antisites O on Ba, O on Mo, Ba on O, Mo on O and Mo on Ba. Net charges are in brackets, with any spin. With its electrons paired, each is taken at its usual charges, or, if it has none, at growing charges of both signs, up to one that is too great for it, and beyond 4 only as far as its ions' full charges lead. Unpaired electrons are tried where one of those states has a level for them. A listed state needn't be the defect's stable one anywhere in the gap, and at a high charge may include carriers that the host traps beside it. No molecular ion was calculated as an interstitial. The supercell has 48 atoms, and its images lie 9.5 Å apart. There, at one mean-value k-point, away from Γ, VASP relaxed 73 defect structures with PBEsol, and then, with r²SCAN, each defect's best at each charge that it held. A relaxation stops, often at its first step in the second functional, once it is predicted to gain under 4 meV more in the first or 8 meV in the second, and that gain is counted. One that runs out of steps may have up to 50 meV left. The size correction (after Kumagai and Oba) uses a static permittivity of 7.8 to 12.2 by axis.", "A limit is the Fermi level at which the first of these native defects costs nothing, and says nothing of whether a dopant dissolves or is shallow.", "Aligned by the mean electrostatic potential, HSE06's valence-band top lies 0.72 eV below r²SCAN's, and its conduction-band bottom 0.38 eV above r²SCAN's, whose gap is 4.50 eV with the supercell's settings. HSE06 can make a gap this wide too narrow, and both limits too hopeful. In our tests the limits were up to 0.7 eV too hopeful in main-group oxides and nitrides, and the gaps fell shortest in salts, while those of titanates and a tantalate were about right. The chemical potentials are bounded by the crystal's competing phases, calculated in our DFT code with r²SCAN at 0 K, and by O₂ at 1000 K and 1 bar, with free energies from CODATA and the NIST-JANAF tables. Any lower form of its own formula is ignored.", "The remaining notes are on the crystal's structure and ground state.", "In a wide-gap oxide of Ti, V, Nb, Ta, Mo or W, the gap in r²SCAN is typically 0 to 15% below the measured edge of absorption, by our tests."], "caution": "The crystal's structure or ground state is in some doubt; see the notes after the results.", "structure": {"cell": {"a": 4.746, "b": 5.871, "c": 7.492, "beta": 98.77}, "sites": [["Ba", "2e", 0.1579, 0.25, 0.3157], ["Mo", "2e", 0.4341, 0.25, 0.789], ["O", "2e", 0.3615, 0.25, 0.012], ["O", "2e", 0.8044, 0.25, 0.7893], ["O", "4f", 0.3055, 0.0088, 0.6559]], "relaxed_in": "r²SCAN", "starting_structure": "a calculated one from the Alexandria database"}, "values": {"host_band_gap_eV": 5.6, "p_type_limit_above_valence_band_eV": null, "n_type_limit_below_conduction_band_eV": null, "growth_for_these_limits": "the best for each doping"}, "ground_state": {"method": "r²SCAN", "program": "our DFT code", "energy_above_hull_meV_per_atom": 55, "magnetic_order": "none"}, "notes_on_the_results": {"notes": ["p-type limit: not settled, since the whole cell rearranged around the MoO₄ vacancy (2+), interstitial Ba (2+) and Ba on O (4+), which might pin first. The structures that did settle put it at 1.81 eV or more, counted from the valence-band top into the gap. With the Fermi level at that value, the O vacancy (2+) costs nothing. This is with chemical potentials, counted from the elements at 0 K, of −5.46 eV for Ba, −6.37 eV for Mo and −1.10 eV for O, in equilibrium with O₂ gas at 1000 K and 1 bar and solid Ba₃Mo₂O₉ (structure by analogy).", "In that growth, with the Fermi level at the valence-band top, the formation energies, in the order in which the donors would pin it, are −3.62 eV for the O vacancy (2+), −0.11 eV for the O vacancy (+, spin 1/2) and 5.99 eV for Mo on O (2+). For interstitial Mo (6+), O on Ba (2+), O on Ba (4+), O on Mo (+), Ba on O (2+), a lower form of Mo on O (2+), Mo on O (4+), Mo on O (6+), Mo on O (8+), Mo on O (3+), Mo on O (+) and Mo on Ba (4+) there is only a rough estimate from PBEsol, by which each would pin the Fermi level later. Around the O vacancy (2+), its nearest Mo (at first 1.76 Å away) moves about 0.95 Å outwards.", "n-type limit: not settled, since the whole cell rearranged around O on Ba (4−), which might pin first. The structures that did settle put it at 0.78 eV or more, counted from the conduction-band bottom into the gap. With the Fermi level at that value, interstitial O (2−) costs nothing. This is with chemical potentials, counted from the elements at 0 K, of −3.54 eV for Ba, −0.59 eV for Mo and −3.03 eV for O, in equilibrium with solid Ba₃Mo₂O₉ (structure by analogy) and solid BaMoO₃ from the Materials Project.", "In that growth, with the Fermi level at the conduction-band bottom, the formation energies, in the order in which the acceptors would pin it, are −1.56 eV for interstitial O (2−), −1.73 eV for interstitial O (3−, spin 1/2), −0.78 eV for the Ba vacancy (2−), 1.31 eV for interstitial O (−, spin 1/2), 6.54 eV for Mo on O (4−), 3.40 eV for O on Ba (2−), 5.68 eV for Mo on O (3−, spin 1/2), 3.57 eV for the Ba vacancy (−, spin 1/2), 11.42 eV for O on Mo (2−) and 13.01 eV for O on Mo (−, spin 3/2). Where a defect costs more at a greater charge, by these energies it never takes that charge with the Fermi level in the gap. For the Mo vacancy (6−), a lower form of O on Ba (2−), O on Ba (−), a lower form of O on Mo (2−), O on Mo (4−), O on Mo (6−), O on Mo (8−), O on Mo (3−) and Mo on O (2−) there is only a rough estimate from PBEsol, by which each would pin the Fermi level later. Interstitial O (2−) has 2 Mo at 1.90 to 2.31 Å and 1 Ba at 2.69 Å, and one O atom has moved 1.2 Å away from it.", "The O vacancy (3+) and O on Mo (2+) are left out, since each doesn't hold that charge here, and takes electrons from the valence band or from distant atoms. Ba on O (2−) is left out, since it doesn't hold that charge here, and gives electrons to the conduction band or to distant atoms. Whether a defect holds a charge was tested only in PBEsol or r²SCAN, so a state that is left out might be held with the Fermi level between r²SCAN's band edge and HSE06's.", "The remaining notes are on the crystal's structure and ground state.", "The crystal lies 55 meV per atom above another structure of this formula, a measured one (COD 2300459) in space group I4_1/a."]}, "run_times": {"this_property": ["Our DFT code, r²SCAN single point (12 atoms, 40 k-points): 5 s on 4 vCPUs (AMD EPYC).", "Our DFT code, HSE06 single point with band energies (12 atoms, 30 k-points, bands at 9 k-points): 47 s on 16 vCPUs (AMD EPYC).", "Our DFT code, r²SCAN single point with band energies (12 atoms, 90 k-points, bands at 4 k-points): 6 s on 4 vCPUs (AMD EPYC).", "Our DFT code, r²SCAN DFPT Γ-point phonons, permittivity and Born charges with their ground state (12 atoms, 40 k-points, further k-points of its own for the field's response): 26 s on 16 vCPUs (Intel Xeon).", "pydefect, finite-size charge corrections, 87 runs: 1 to 3 s each on 4 vCPUs, summing to 3.1 min.", "Its runs, timed or not, include those on the perfect crystal, and any on an element, but not those behind its hull of competing phases."]}}